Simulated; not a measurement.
{"formula": "MoNi5Pt6", "space_group": "Cmmm", "property": "electric field gradients and quadrupole couplings", "method": {"name": "r²SCAN", "program": "our DFT code", "known_error": "These runs use our DFT code's usual PAW data, as the ground state did."}, "notes": ["The gradients are for atoms at rest. Vzz is the tensor's principal value of largest size. A coupling is the size of eQVzz/h, for the isotope's tabulated quadrupole moment Q (Stone, IAEA, INDC(NDS)-0833, 2021). A site's number counts its element's sites in the structure's order.", "Spin–orbit coupling is left out, which can move the gradients at and beside Pt. In our tests it moved some heavy elements' by next to nothing, and Bi's in Bi₂Se₃ by over half.", "The gradients are those of the magnetic state, whose order, uneven filling of the orbitals or slight distortion can give a site a gradient or an asymmetry that the structure's symmetry forbids. Where it makes a site's atoms differ, the largest is given. An NQR line leaves out the hyperfine field of that order, which would split it.", "The remaining notes are on the crystal's structure and ground state.", "r²SCAN can give a metal moments that are too large, or that the real one lacks, and can choose the wrong order."], "caution": "Some of these results are doubtful; see the notes after them.", "structure": {"cell": {"a": 3.821, "b": 11.468, "c": 7.358}, "sites": [["Mo", "2a", 0, 0, 0], ["Ni", "2d", 0, 0, 0.5], ["Ni", "4i", 0, 0.3372, 0], ["Ni", "4j", 0, 0.3377, 0.5], ["Pt", "4l", 0, 0.5, 0.2489], ["Pt", "8n", 0, 0.168, 0.2532]], "relaxed_in": "r²SCAN", "starting_structure": "a calculated one from the Open Quantum Materials Database"}, "values": {"sites": {"Mo": {"Vzz_1e21_V_per_m2": 2.4, "asymmetry": 0.32, "isotope": "95Mo", "quadrupole_coupling_size_MHz": 1.28, "highest_NQR_line_MHz": 0.376}, "Ni1": {"Vzz_1e21_V_per_m2": 4.65, "asymmetry": 0.48, "isotope": "61Ni", "quadrupole_coupling_size_MHz": 18.2, "highest_NQR_line_MHz": 9.44}, "Ni2": {"Vzz_1e21_V_per_m2": -1.29, "asymmetry": 0.9, "isotope": "61Ni", "quadrupole_coupling_size_MHz": 5.05, "highest_NQR_line_MHz": 2.85}, "Ni3": {"Vzz_1e21_V_per_m2": -4.12, "asymmetry": 0.02, "isotope": "61Ni", "quadrupole_coupling_size_MHz": 16.1, "highest_NQR_line_MHz": 8.07}, "Pt1": {"Vzz_1e21_V_per_m2": 7.73, "asymmetry": 0.64, "Vzz_axis": "along c"}, "Pt2": {"Vzz_1e21_V_per_m2": 8.06, "asymmetry": 0.04, "Vzz_axis": "at 49° to its shortest bond (to Ni)"}}}, "ground_state": {"method": "r²SCAN", "program": "our DFT code", "energy_above_hull_meV_per_atom": 13, "magnetic_order": "ferromagnetic"}, "notes_on_the_results": {"notes": ["By Löwdin's projections in our DFT code, Pt1's d orbitals hold 8.93 electrons, and dxy + dx²−y² − (dxz + dyz)/2 − dz² is −0.02, with z along the axis of Vzz; Pt2's d orbitals hold 8.97 electrons, and dxy + dx²−y² − (dxz + dyz)/2 − dz² is −0.02, with z along the axis of Vzz. These counts move charge from anions to cations, so they compare only between sites with like neighbours, and to about 0.03 electron. A positive imbalance makes Vzz more positive, but uneven p orbitals, which aren't counted, often outweigh it.", "The gradient at Pt1 and Pt2 is what is left of large parts that cancel.", "The gradient at Ni1, Ni2 and Ni3 is less sure than the known error says. In our repeats of gradients over 0.3 × 10²¹ V/m² that passed our other checks, our DFT code's and VASP's sizes differed by over a quarter at 17 of 48 sites of Ni, against 4% of the sites of most other elements.", "At Mo, Ni1, Ni2 and Ni3, a coarser mesh of k-points may change the gradient by up to a quarter, or by 0.04 × 10²¹ V/m² where it is small.", "We haven't compared a gradient at Pt1 and Pt2 with measurement, so the known error doesn't cover it.", "Where the asymmetry is near 1, Vzz's sign and axis say little."]}, "run_times": {"this_property": ["Our DFT code, r²SCAN single point with electric field gradients (12 atoms, 1,152 k-points, spin-polarised): 83 s on 16 vCPUs (Intel Xeon).", "Our DFT code, r²SCAN single point with electric field gradients on a coarser k-mesh as a check (12 atoms, 540 k-points, spin-polarised): 6.1 min on 4 vCPUs (Intel Xeon).", "Our DFT code, r²SCAN single point (12 atoms, 600 k-points, spin-polarised): 89 s on 16 vCPUs (AMD EPYC).", "Together these used 70 vCPU-minutes."]}}